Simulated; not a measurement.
{"formula": "KPuO(PO4)", "space_group": "C2/c", "property": "band gap", "method": {"name": "HSE06, without phonons or spin–orbit coupling", "program": "dft", "known_error": "We have no test on such magnets, and in our tests on four magnetic dioxides of actinides HSE06 missed the measured gap by 0.3 eV on average."}, "notes": ["The least direct gap is taken within one spin.", "HSE06's band edges were sought on its k-mesh, at points where the ground state's bands lie at or near their edges, and where its own levels pointed to a narrower gap. So a place that symmetry doesn't fix is usually taken from those bands, and is only rough.", "Spin–orbit coupling, which is left out, splits a partly filled f shell, and may change this gap markedly.", "Coordinates of k are in the reciprocal axes of the conventional cell.", "The remaining notes are on the crystal's structure and ground state.", "A partly filled 5f shell has several states in r²SCAN, and a calculation can end in one that is up to 0.1 eV per atom above the lowest, with another gap and another ranking of the magnetic orders.", "r²SCAN puts the filled 5f levels of plutonium too high and the empty ones too low, so the real gap may be much wider than r²SCAN's, as it was by 1.5 to 2 eV in our tests of three dioxides.", "r²SCAN can choose the wrong magnetic order, or give one to a crystal that really has none."], "caution": "The crystal's structure or ground state is in some doubt; see the notes after the results.", "structure": {"cell": {"a": 7.24, "b": 9.564, "c": 7.819, "beta": 115.17}, "sites": [["K", "4e", 0, 0.3388, 0.25], ["Pu", "4a", 0, 0, 0], ["P", "4e", 0, 0.6854, 0.25], ["O", "4e", 0, 0.0719, 0.25], ["O", "8f", 0.0839, 0.221, 0.6368], ["O", "8f", 0.1706, 0.4105, 0.887]], "relaxed_in": "r²SCAN", "starting_structure": "a calculated one from the Alexandria database"}, "values": {"band_gap_eV": 2.7, "gap_type": "indirect", "valence_top_at": "zone-boundary point k = (0, 1, 0)", "conduction_bottom_at": "near k = (0.29, 0, −0.01)", "least_direct_gap_eV": 2.74, "least_direct_gap_at": "Γ", "band_gap_with_spin_orbit_eV": null}, "ground_state": {"method": "r²SCAN", "program": "dft", "energy_above_hull_meV_per_atom": 22, "band_gap_eV": 0.94, "band_gap_with_spin_orbit_eV": 0.8, "magnetic_order": "ferromagnetic", "kind_of_order_is_decided_in_this_method": false}, "notes_on_the_results": {"notes": ["Both edges belong to the majority spin.", "HSE06 with spin–orbit coupling isn't set up here for magnets. The change that the coupling makes in r²SCAN would leave a gap of 2.55 eV, but what it does to this partly filled shell there needn't hold in HSE06.", "The remaining notes are on the crystal's structure and ground state.", "The ground state's moments on plutonium are the spins alone, without the orbital moments that spin–orbit coupling brings. The real moments on plutonium, and their order, may be quite different, or they may vanish.", "The magnetic order is undecided, since the lowest states are too close to rank with confidence."]}, "run_times": {"this_property": ["HSE06 single point with band energies, 2 runs (16 atoms, 30 k-points, bands at 5 k-points, spin-polarised): 3.8 to 7.7 min each on 16 vCPUs (Intel Xeon).", "PBEsol+U single point, 2 runs (16 atoms, 12 k-points, spin-polarised): 16 to 29 s each on 4 vCPUs (Intel Xeon).", "PBEsol+U search for the lowest filling of the orbitals (16 atoms, 12 k-points, spin-polarised, light settings): 90 s on 4 vCPUs (Intel Xeon).", "Together these used 3.2 vCPU-hours."]}}